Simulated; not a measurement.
{"formula": "PbCu2O2", "space_group": "C2/c", "property": "relaxed structure and ground state", "method": {"name": "optB88-vdW", "program": "VASP 6.6.1", "in_general": "The crystal is relaxed with density functional theory in VASP, a plane-wave PAW code, using optB88-vdW, a nonlocal van der Waals functional, with spin. DFT starts from a learned potential's guess (PET-MAD or PET-OMat) where that lies near the starting structure, and from the starting structure too where the guess goes far. A few collinear magnetic orders are tried wherever a moment survives, and the relaxation keeps the starting symmetry unless such an order lowers it. All this is at 0 K, for perfectly ordered crystals, without zero-point energy, spin–orbit coupling or a Hubbard U. VASP gives the energies, forces and stresses, and our own optimiser moves the atoms and the cell, with the stress corrected for the finite cutoff.", "caveats": ["Spin–orbit coupling, which is left out, may narrow or close this gap. In our tests on 186 insulators with lead, pooled over methods from PBE and r²SCAN to hybrids and G₀W₀, it took 0.3 eV off the gap in the median, and up to 1.4."]}, "structure": {"cell": {"a": 8.199, "b": 8.415, "c": 6.089, "beta": 132.52}, "sites": [["Pb", "4e", 0, 0.3772, 0.25], ["Cu", "4a", 0, 0, 0], ["Cu", "4c", 0.25, 0.25, 0], ["O", "8f", 0.1737, 0.1789, 0.2092]], "relaxed_in": "optB88-vdW", "starting_structure": "a measured one from the Crystallography Open Database", "before_relaxation": {"space_group": "C2/c", "cell": {"a": 8.222, "b": 8.289, "c": 6.015, "beta": 132.62}, "sites": [["Pb", "4e", 0, 0.3725, 0.25], ["Cu", "4a", 0, 0, 0], ["Cu", "4c", 0.25, 0.25, 0], ["O", "8f", 0.1708, 0.1833, 0.2101]]}}, "values": {"volume_Å3_per_atom": 15.48, "density_g_per_cm3": 7.86, "formation_energy_eV_per_atom": -0.849, "band_gap_eV": 0.69, "least_direct_gap_eV": 0.88, "magnetic_order": "none"}, "measured": ["Measured at an unlisted temperature: a = 8.222 Å, b = 8.289 Å, c = 6.015 Å and β = 132.62° (Szillat and Teske, Zeitschrift für anorganische und allgemeine Chemie 620, 1307, 1994; COD 1535315). The relaxed volume is 2.6% larger. In the measured cell, the relaxed fractional coordinates put every atom within 0.05 Å of its measured place."], "notes_on_the_results": {"notes": ["Relaxed PbCu₂O₂: space group C2/c, 10 atoms in the primitive cell, 15.48 Å³ per atom, 7.86 g/cm³", "Neighbours: Pb has 4 O (2 at 2.31 and 2 at 2.51 Å) [PbO₄, all to one side, with angles of 79, 85, 88 and 158°]. Cu1 has 2 O at 1.86 Å (180° apart) and 2 Cu at 2.94 Å. Cu2 has 2 O at 1.86 Å (180° apart) and 2 Cu at 2.94 Å. O has 2 Cu at 1.86 Å (104° apart) and 2 Pb at 2.31 and 2.51 Å. The shortest Pb–Cu distance is 3.43 Å and Pb–Pb 3.68 Å.", "Formation energy: −0.849 eV per atom, from fcc Pb (space group Fm-3m), fcc Cu (space group Fm-3m) and O₂ molecules.", "Magnetism: no moments survive from a start with parallel spins.", "Band gap (optB88-vdW): 0.69 eV, indirect, from a point near k = (0.29, 0.02, −0.44) to the zone-boundary point k = (0, 1, 0). The least direct gap is 0.88 eV, at the zone-boundary point k = (0, 1, 0). Spin–orbit coupling, which is left out, may narrow or close this gap. In our tests on 186 insulators with lead, pooled over methods from PBE and r²SCAN to hybrids and G₀W₀, it took 0.3 eV off the gap in the median, and up to 1.4. Here k is in the reciprocal axes of the conventional cell."]}, "run_times": {"this_calculation": ["VASP, optB88-vdW single point, 3 runs (10 atoms): from 68 s (32 k-points, spin-polarised, light settings) to 95 s (128 k-points) on 16 vCPUs, summing to 4.2 min.", "The learned potential PET-OMat, finite-difference Hessian to precondition DFT's relaxation (10 atoms): 13 s on 4 vCPUs (Intel Xeon).", "VASP, optB88-vdW relaxation (10 atoms, 4×4×4 k-mesh, 3 steps): 3.6 min on 16 vCPUs (Intel Xeon).", "VASP, optB88-vdW single point with band energies (10 atoms, 5×5×5 k-mesh, bands at 309 k-points): 9.6 min on 16 vCPUs (Intel Xeon).", "Together these used 4.6 vCPU-hours."]}}